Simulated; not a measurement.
{"material": "amorphous Hf₀.₈Sc₀.₂O₁.₉ on InGaSb₂", "family": "amorphous insulators on silicon, germanium and other cubic channels", "design": {"channel": "InGaSb2", "host": "Hf", "guest": "Sc", "share": 0.2, "nitrogen": 0}, "what": "one cell of amorphous Hf₀.₈Sc₀.₂O₁.₉", "formula": "Hf24Sc6O57", "method": "Quenched from the melt with the learned potential PET-MAD, which also gave the vibrations, and relaxed with its cell in r²SCAN (our DFT code). The gap with vibrations is from one snapshot, so its difference from the gap at rest is noisy. A gap is at Γ. It passes over one filled level for every 20 anions, and up to as many empty ones that are spread over fewer than ten atoms. The optical permittivity is from r²SCAN in VASP.", "check_against_measurements": {"summary": "This method failed its check, against internal photoemission from one group on 12 channels and photoemission from seven groups on silicon. Between channels, a change in the insulator's conduction edge over the channel's valence edge was 0.68 eV off (root mean square), where 0.5 was allowed and predicting no change gives 0.70. A change of insulator was 0.69 eV off for electrons, against 0.64, and 0.87 for holes, against 0.92. Without silica, both were about twice as far off as predicting no change. Against internal photoemission, the conduction edges of insulators other than silica lay 0.5 eV too low on silicon, on average, and 0.5 eV too high on germanium. Barriers for holes were 0.7 eV too high on average, and Al₂O₃'s and HfO₂'s on silicon 0.9 to 2.3 eV too high. Nine of the alloy channels weren't compared, SiGe among them. The channel's gap, which the barrier for electrons subtracts, is unchecked, as are the density, the permittivity and the bonds.", "properties": {}}, "caveats": ["By our own rule, a cell is partly crystallised if its cations' strongest Bragg peak is over half a perfect crystal's. Glassy ones have 0.15 to 0.4 of it, and some lie between.", "The hybrid's gaps of these glasses can miss those of real films by about 2 eV either way. Silica's is 9.9 eV against a measured 8.9 (Afanas'ev and Stesmans, 2000)."], "quench_ps": 14.1, "partly_crystallised": false, "density_g_cm3": 7.288, "optical_permittivity_zz": 3.754, "gap_ev": {"r2scan": 4.655, "hse06": 5.79, "dielectric_dependent_pbe0": 6.706, "dielectric_dependent_pbe0_with_vibrations": 6.6}, "cations": {"Hf": {"anions_around": 6.042, "median_bond_angstrom": 2.07}, "Sc": {"anions_around": 5.833, "median_bond_angstrom": 2.087}}, "largest_force_left_ev_angstrom": 0.031, "structure_from_learned_potential": {"lattice_angstrom": [[10.756, 0.0, 0.0], [0.0, 10.756, 0.0], [0.0, 0.0, 10.756]], "sites_fractional": [["Hf", 0.794, 0.5848, 0.4835], ["O", 0.9536, 0.4629, 0.4954], ["O", 0.3926, 0.3074, 0.8966], ["Hf", 0.5254, 0.9435, 0.7486], ["O", 0.9567, 0.4987, 0.7923], ["O", 0.2493, 0.3397, 0.1145], ["O", 0.1492, 0.7061, 0.7096], ["O", 0.3546, 0.1143, 0.0951], ["Hf", 0.1891, 0.9862, 0.3413], ["O", 0.1918, 0.5792, 0.5038], ["O", 0.7229, 0.4386, 0.3816], ["Sc", 0.2832, 0.7328, 0.5642], ["Hf", 0.6336, 0.4109, 0.2137], ["O", 0.1406, 0.0023, 0.0237], ["Sc", 0.6019, 0.6875, 0.9929], ["O", 0.3603, 0.8596, 0.7071], ["O", 0.4668, 0.5841, 0.8962], ["Hf", 0.7964, 0.2236, 0.0443], ["Hf", 0.7438, 0.8456, 0.2578], ["O", 0.3231, 0.5938, 0.1484], ["Hf", 0.3568, 0.4873, 0.4618], ["Hf", 0.3642, 0.254, 0.2543], ["O", 0.9686, 0.1973, 0.1209], ["O", 0.6492, 0.1952, 0.5261], ["O", 0.942, 0.2464, 0.3832], ["Hf", 0.985, 0.1589, 0.7841], ["O", 0.3289, 0.2034, 0.6846], ["O", 0.2545, 0.9016, 0.4921], ["O", 0.7598, 0.432, 0.6333], ["Hf", 0.7617, 0.7626, 0.7192], ["O", 0.1134, 0.0124, 0.7422], ["O", 0.7006, 0.6082, 0.8299], ["Hf", 0.5791, 0.0212, 0.4372], ["O", 0.2383, 0.5009, 0.8923], ["O", 0.6362, 0.8397, 0.8613], ["Sc", 0.0608, 0.8892, 0.8759], ["O", 0.0137, 0.963, 0.3255], ["Hf", 0.3154, 0.9204, 0.0426], ["O", 0.6632, 0.1, 0.0107], ["O", 0.1176, 0.238, 0.8882], ["O", 0.2168, 0.7978, 0.9408], ["Hf", 0.8017, 0.305, 0.5047], ["Hf", 0.8955, 0.0975, 0.2787], ["O", 0.6683, 0.9006, 0.6269], ["O", 0.7576, 0.0107, 0.3747], ["Hf", 0.0941, 0.2915, 0.4868], ["O", 0.8889, 0.8129, 0.8484], ["O", 0.4128, 0.0012, 0.9013], ["Hf", 0.1482, 0.1824, 0.0717], ["O", 0.7385, 0.4032, 0.0302], ["O", 0.7344, 0.7796, 0.0853], ["O", 0.7397, 0.243, 0.2229], ["O", 0.5758, 0.1215, 0.7921], ["O", 0.5683, 0.8625, 0.3203], ["O", 0.8476, 0.2617, 0.8619], ["O", 0.574, 0.5871, 0.1615], ["O", 0.3822, 0.6077, 0.6659], ["Sc", 0.2914, 0.6698, 0.83], ["Hf", 0.5181, 0.2381, 0.6609], ["O", 0.9171, 0.0365, 0.9007], ["O", 0.4728, 0.4078, 0.5858], ["Hf", 0.7908, 0.4355, 0.8288], ["Hf", 0.0476, 0.56, 0.6414], ["O", 0.8315, 0.9828, 0.1451], ["O", 0.8984, 0.6831, 0.6104], ["Hf", 0.2675, 0.0294, 0.6344], ["Hf", 0.3657, 0.4617, 0.0263], ["O", 0.2498, 0.3451, 0.3944], ["O", 0.4653, 0.8013, 0.0642], ["Hf", 0.4896, 0.1646, 0.9676], ["O", 0.937, 0.2201, 0.6154], ["O", 0.1661, 0.1183, 0.5005], ["O", 0.1408, 0.3826, 0.6435], ["O", 0.6503, 0.6467, 0.5951], ["O", 0.4984, 0.3149, 0.111], ["Sc", 0.2407, 0.3385, 0.7941], ["O", 0.8098, 0.7061, 0.3497], ["O", 0.4686, 0.4044, 0.3229], ["O", 0.4581, 0.1181, 0.3412], ["Hf", 0.4275, 0.7155, 0.2323], ["Sc", 0.777, 0.9284, 0.9716], ["Hf", 0.5482, 0.536, 0.7149], ["O", 0.2928, 0.8693, 0.2297], ["O", 0.1892, 0.1516, 0.258], ["O", 0.4026, 0.6616, 0.4111], ["O", 0.4652, 0.0441, 0.5883], ["O", 0.6008, 0.3676, 0.7856]]}, "structure_after_r2scan": {"lattice_angstrom": [[10.626, 0.184, 0.19], [0.184, 10.791, -0.198], [0.19, -0.198, 10.869]], "sites_fractional": [["Hf", 0.7984, 0.5876, 0.4807], ["O", 0.9576, 0.4604, 0.4987], ["O", 0.3858, 0.2982, 0.8927], ["Hf", 0.532, 0.9407, 0.7478], ["O", 0.957, 0.494, 0.7916], ["O", 0.2421, 0.3442, 0.1115], ["O", 0.1452, 0.7121, 0.7226], ["O", 0.3513, 0.1183, 0.0958], ["Hf", 0.1911, 0.998, 0.3442], ["O", 0.192, 0.5877, 0.5114], ["O", 0.7269, 0.4394, 0.383], ["Sc", 0.2862, 0.7393, 0.5681], ["Hf", 0.6346, 0.4112, 0.216], ["O", 0.1463, 0.0076, 0.0105], ["Sc", 0.6035, 0.6834, 0.9957], ["O", 0.3614, 0.8681, 0.7022], ["O", 0.4648, 0.5786, 0.8973], ["Hf", 0.7991, 0.2175, 0.0366], ["Hf", 0.7481, 0.843, 0.2566], ["O", 0.3241, 0.5913, 0.1514], ["Hf", 0.3569, 0.4869, 0.468], ["Hf", 0.3548, 0.2634, 0.2489], ["O", 0.9661, 0.1951, 0.1196], ["O", 0.6447, 0.1993, 0.5246], ["O", 0.9355, 0.242, 0.3857], ["Hf", 0.9818, 0.1509, 0.7792], ["O", 0.3261, 0.1999, 0.6859], ["O", 0.2556, 0.9013, 0.4871], ["O", 0.7529, 0.44, 0.6369], ["Hf", 0.7691, 0.757, 0.7285], ["O", 0.1137, 0.0067, 0.7352], ["O", 0.6999, 0.6044, 0.8323], ["Hf", 0.5702, 0.0342, 0.4221], ["O", 0.2332, 0.5001, 0.8936], ["O", 0.6344, 0.8354, 0.8673], ["Sc", 0.0704, 0.8825, 0.8688], ["O", 0.0173, 0.9683, 0.3251], ["Hf", 0.3182, 0.9195, 0.0444], ["O", 0.6637, 0.0966, 0.0108], ["O", 0.1057, 0.2368, 0.8856], ["O", 0.2234, 0.795, 0.9459], ["Hf", 0.796, 0.3066, 0.5091], ["Hf", 0.8954, 0.0969, 0.2721], ["O", 0.6923, 0.8992, 0.6469], ["O", 0.7537, 0.014, 0.366], ["Hf", 0.0887, 0.2966, 0.4846], ["O", 0.8963, 0.8089, 0.8529], ["O", 0.4245, 0.9933, 0.9091], ["Hf", 0.1482, 0.1848, 0.067], ["O", 0.7415, 0.4011, 0.031], ["O", 0.7337, 0.7764, 0.0858], ["O", 0.7335, 0.2406, 0.216], ["O", 0.5742, 0.1181, 0.7911], ["O", 0.5674, 0.8666, 0.3189], ["O", 0.8363, 0.2554, 0.8546], ["O", 0.5777, 0.5898, 0.1686], ["O", 0.3885, 0.6137, 0.6655], ["Sc", 0.2922, 0.6617, 0.8322], ["Hf", 0.5143, 0.2377, 0.6688], ["O", 0.9124, 0.0387, 0.9019], ["O", 0.4694, 0.4039, 0.5904], ["Hf", 0.7913, 0.4325, 0.832], ["Hf", 0.0502, 0.5641, 0.6454], ["O", 0.8401, 0.9726, 0.143], ["O", 0.9046, 0.683, 0.6057], ["Hf", 0.2713, 0.0292, 0.6287], ["Hf", 0.3627, 0.4597, 0.0224], ["O", 0.2452, 0.355, 0.3923], ["O", 0.4644, 0.7948, 0.0683], ["Hf", 0.4895, 0.162, 0.9679], ["O", 0.9369, 0.2276, 0.618], ["O", 0.1715, 0.125, 0.5009], ["O", 0.1508, 0.3868, 0.6377], ["O", 0.6535, 0.6509, 0.5989], ["O", 0.4949, 0.3211, 0.1059], ["Sc", 0.2297, 0.3379, 0.7954], ["O", 0.8119, 0.7052, 0.3494], ["O", 0.4697, 0.4018, 0.3248], ["O", 0.4404, 0.1237, 0.3375], ["Hf", 0.4246, 0.714, 0.2352], ["Sc", 0.7772, 0.9234, 0.9747], ["Hf", 0.5553, 0.5326, 0.7112], ["O", 0.2923, 0.8747, 0.229], ["O", 0.1792, 0.1603, 0.2563], ["O", 0.4018, 0.6579, 0.4123], ["O", 0.4742, 0.0375, 0.584], ["O", 0.6002, 0.365, 0.786]]}, "run_times": ["r²SCAN and HSE06 on the channel's crystal in our DFT code (8 atoms): 296 s on 16 vCPUs (Intel Xeon).", "melt, quench and vibrations of the glass with PET-MAD, 6 runs (87 atoms): 2,039 to 2,196 s each on 4 vCPUs (AMD EPYC).", "r²SCAN relaxation of the glass in our DFT code, 6 runs (87 atoms): 123 to 295 s each on 16 vCPUs (AMD EPYC, Intel Xeon).", "levels of the glass in our DFT code, once with HSE06 and twice with dielectric-dependent PBE0, 6 runs (87 atoms): 292 to 955 s each on 16 vCPUs (AMD EPYC, Intel Xeon).", "melt and quench of the insulator on the channel with PET-MAD, 10 runs (274 atoms): 1,063 to 1,516 s each on 16 vCPUs (AMD EPYC, Intel Xeon).", "r²SCAN relaxation of the stack in our DFT code, 10 runs (274 atoms): 603 to 1,373 s each on 16 vCPUs (AMD EPYC, Intel Xeon)."]}